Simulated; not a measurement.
{"formula": "InNbO4", "space_group": "C2/m", "property": "doping limits", "method": {"name": "r²SCAN supercells of the charged native defects, at one k-point, relaxed in VASP, given their energies by single points in our DFT code, corrected for their size, and set against HSE06's band edges", "program": "VASP 6.6.1 for the supercells' structures, with our DFT code for their energies, our DFT code for the band edges and the permittivity, and pydefect 0.10.1 for the correction", "known_error": "Where two crystals' limits differed by 0.75 eV or more, the one with the lower value had reached the higher measured carrier density in 26 of 26 p-type pairs, mostly against three oxides, and 36 of 47 n-type ones, and in wide gaps the limits can be too hopeful by 0.7 eV or more. Those tests had VASP's energies for the supercells, and not our DFT code's. The cells weren't relaxed again in our DFT code, which would usually change the energies only slightly."}, "notes": ["The limits are from vacancies of In, Nb and O; interstitial In, Nb and O; the antisites O on Nb, O on In, Nb on O, Nb on In, In on O and In on Nb. Of the sites of O, only three were calculated. Net charges are in brackets, with any spin. With its electrons paired, each is taken at its usual charges, or, if it has none, at growing charges of both signs, up to one that is too great for it, and beyond 4 only as far as its ions' full charges lead. Unpaired electrons are tried where one of those states has a level for them. A listed state needn't be the defect's stable one anywhere in the gap, and at a high charge may include carriers that the host traps beside it. The supercell has 72 atoms, and its images lie 9.9 Å apart. There, at one mean-value k-point, away from Γ, VASP relaxed 133 defect structures with PBEsol, and then, with r²SCAN, each defect's best at each charge that it held. A relaxation stops, often at its first step in the second functional, once it is predicted to gain under 4 meV more in the first or 8 meV in the second, and that gain is counted. One that runs out of steps may have up to 50 meV left. The size correction (after Kumagai and Oba) uses a static permittivity of 11 to 32 by axis.", "A limit is the Fermi level at which the first of these native defects costs nothing, and says nothing of whether a dopant dissolves or is shallow.", "Aligned by the mean electrostatic potential, HSE06's valence-band top lies 0.71 eV below r²SCAN's, and its conduction-band bottom 0.40 eV above r²SCAN's, whose gap is 3.94 eV with the supercell's settings. HSE06 can make a gap this wide too narrow, and both limits too hopeful. In our tests the limits were up to 0.7 eV too hopeful in main-group oxides and nitrides, and the gaps fell shortest in salts, while those of titanates and a tantalate were about right. The chemical potentials are bounded by the crystal's competing phases, calculated in our DFT code with r²SCAN at 0 K, and by O₂ at 1000 K and 1 bar, with free energies from CODATA and the NIST-JANAF tables. Any lower form of its own formula is ignored.", "The remaining notes are on the crystal's structure and ground state.", "In a wide-gap oxide of Ti, V, Nb, Ta, Mo or W, the gap in r²SCAN is typically 0 to 15% below the measured edge of absorption, by our tests."], "caution": "The crystal's structure or ground state is in some doubt; see the notes after the results.", "values": {"host_band_gap_eV": 5.05, "p_type_limit_above_valence_band_eV": 2.31, "n_type_limit_below_conduction_band_eV": null, "growth_for_these_limits": "the best for each doping", "are_only_lower_bounds": true}, "structure": {"cell": {"a": 13.252, "b": 3.89, "c": 6.967, "beta": 107.35}, "sites": [["In", "4i", 0.1942, 0, 0.2986], ["Nb", "4i", 0.0985, 0, 0.7177], ["O", "4i", 0.0502, 0, 0.3695], ["O", "4i", 0.1312, 0, 0.9877], ["O", "4i", 0.2468, 0, 0.6472], ["O", "4i", 0.3731, 0, 0.3051]], "relaxed_in": "r²SCAN", "starting_structure": "a calculated one from the Open Quantum Materials Database"}, "ground_state": {"method": "r²SCAN", "program": "our DFT code", "energy_above_hull_meV_per_atom": 45, "magnetic_order": "none"}, "notes_on_the_results": {"notes": ["The formation energies and limits are from single points in our DFT code with r²SCAN, at the same k-point, on the structures that VASP relaxed in that functional. The elements' energies are our DFT code's too, as the chemical potentials are. The structures, the spins and the orbitals that decide which states count are VASP's. So are r²SCAN's own gap and band edges above.", "p-type limit: 2.31 eV, counted from the valence-band top into the gap. With the Fermi level there, Nb on In (2+) costs nothing. This is in the growth that favours p-type doping most, with chemical potentials, counted from the elements at 0 K, of −2.98 eV for In, −7.41 eV for Nb and −1.10 eV for O, in equilibrium with O₂ gas at 1000 K and 1 bar and solid In₂O₃ from the Materials Project.", "In that growth, with the Fermi level at the valence-band top, the formation energies, in the order in which the donors would pin it, are −4.63 eV for Nb on In (2+), −6.60 eV for In on O (5+), −2.49 eV for the O vacancy (2+), an uncertain amount for Nb on O (7+), −4.09 eV for In on O (4+, spin 1/2), −4.04 eV for interstitial Nb (4+, spin 1/2), an uncertain amount for Nb on O (6+, spin 1/2), −1.74 eV for interstitial In (2+, spin 1/2), −0.81 eV for Nb on In (+, spin 1/2), an uncertain amount for Nb on O (5+), −2.25 eV for In on O (3+), −0.92 eV for Nb on O (4+, spin 1/2), 1.01 eV for In on O (2+, spin 1/2), 0.72 eV for the O vacancy (+, spin 1/2), 2.23 eV for Nb on O (3+), 4.65 eV for O on In (2+, spin 1/2), 5.17 eV for Nb on O (2+, spin 1/2), 3.83 eV for In on O (+), 5.55 eV for O on In (+), 7.46 eV for O on Nb (+, spin 1) and 8.83 eV for Nb on O (+). The energy of interstitial In (+) isn't given, since its structure may not be the lowest. The energy of interstitial Nb (5+) isn't given, since its structure may not be the lowest. The energy of interstitial In (3+) isn't given, since its structure may not be the lowest. Where an amount is called uncertain, the potentials at the distant atoms, on which its correction for the supercell's size is aligned, disagree among themselves. For O on Nb (3+) and a lower form of Nb on O (7+) there is only a rough estimate from PBEsol, by which each would pin the Fermi level later. Nb on In (2+) has 6 O at 1.89 to 2.28 Å, where In had 6 O at 2.08 to 2.36 Å.", "n-type limit: not settled, since a calculation gave no energy for interstitial O (2−), which might pin first. The structures that did settle put it at 0.57 eV or more, counted from the conduction-band bottom into the gap. With the Fermi level at that value, the In vacancy (3−) costs nothing. This is with chemical potentials, counted from the elements at 0 K, of 0.00 eV for In, −2.31 eV for Nb and −3.12 eV for O, in equilibrium with elemental In and solid Nb₂O₅ from the Materials Project.", "In that growth, with the Fermi level at the conduction-band bottom, the formation energies, in the order in which the acceptors would pin it, are −1.71 eV for the In vacancy (3−), −1.43 eV for O on In (5−), −0.51 eV for In on Nb (2−), 0.13 eV for the Nb vacancy (6−, spin 1/2), 0.43 eV for the Nb vacancy (5−), 0.58 eV for O on In (4−, spin 1/2), an uncertain amount for O on Nb (7−), 2.55 eV for the Nb vacancy (4−, spin 1/2), an uncertain amount for O on Nb (5−), 2.30 eV for In on O (3−), 4.93 eV for O on Nb (6−, spin 1/2), 1.91 eV for In on O (2−, spin 1/2), 2.12 eV for the In vacancy (2−, spin 1/2), 3.25 eV for O on In (3−), 3.47 eV for Nb on O (3−), 4.85 eV for O on Nb (4−, spin 1/2), 1.92 eV for In on O (−, spin 1), 3.86 eV for Nb on O (2−, spin 1/2), 7.56 eV for O on Nb (3−), 2.58 eV for In on Nb (−, spin 1/2), 5.32 eV for O on In (2−, spin 1/2), 4.53 eV for Nb on O (−), 9.37 eV for O on Nb (2−, spin 1/2), 7.46 eV for O on In (−, spin 1) and 12.91 eV for O on Nb (−, spin 1). Where an amount is called uncertain, the potentials at the distant atoms, on which its correction for the supercell's size is aligned, disagree among themselves. Where a defect costs more at a greater charge, by these energies it never takes that charge with the Fermi level in the gap. For a lower form of O on Nb (5−) there is only a rough estimate from PBEsol, by which it would pin the Fermi level later. Around the In vacancy (3−), its 6 nearest O (at first 2.08 to 2.36 Å away) move by up to 0.5 Å outwards.", "O on In (3+) is left out, since it doesn't hold that charge here, and takes electrons from the valence band or from distant atoms. In on Nb (4−) and In on Nb (3−) are left out, since each doesn't hold that charge here, and gives electrons to the conduction band or to distant atoms. O on Nb (2+) is left out, since it gave no energy, so a limit may in truth lie deeper in the gap. Whether a defect holds a charge was tested only in PBEsol or r²SCAN, so a state that is left out might be held with the Fermi level between r²SCAN's band edge and HSE06's. A hole or an electron in a wide orbital that is made of a band's own states is taken to move with that band's edge from r²SCAN to HSE06. The formation energies above include that change, which is 0.80 eV for In on O (3−) and 0.40 eV for In on O (2−, spin 1/2).", "The remaining notes are on the crystal's structure and ground state.", "The crystal lies 45 meV per atom above another structure of this formula, a measured one (COD 1524100) in space group P2/c."]}, "run_times": {"this_property": ["Our DFT code, r²SCAN single point (12 atoms, 72 k-points): 7 s on 4 vCPUs (Intel Xeon).", "Our DFT code, HSE06 single point with band energies (12 atoms, 36 k-points, bands at 5 k-points): 40 s on 16 vCPUs (Intel Xeon).", "Our DFT code, r²SCAN single point with band energies (12 atoms, 135 k-points, bands at 4 k-points): 13 s on 4 vCPUs (Intel Xeon).", "Our DFT code, r²SCAN DFPT Γ-point phonons, permittivity and Born charges with their ground state (12 atoms, 72 k-points, further k-points of its own for the field's response): 22 s on 16 vCPUs (AMD EPYC).", "pydefect, finite-size charge corrections, 185 runs: 1 to 5 s each on 4 vCPUs, summing to 6.8 min.", "Our DFT code, r²SCAN single point, 50 runs (1 k-point): from 18 s (72 atoms) to 2.2 min (71 atoms, spin-polarised, charged cell) on 4 vCPUs (Intel Xeon), summing to 60 min.", "Its runs, timed or not, include those on the perfect crystal, and any on an element, but not those behind its hull of competing phases."]}}